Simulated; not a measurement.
{"formula": "Fe3Se8", "space_group": "R-3", "property": "electric field gradients and quadrupole couplings", "method": {"name": "r²SCAN", "program": "dft", "known_error": "In our tests on 74 crystals, none a known magnet or with a U, 83 quadrupole couplings lay typically 10% from the measured ones, but small ones can be far off, and in four salts with nearly degenerate d orbitals Fe's Mössbauer splittings were mostly 1.6 to 3 times too large."}, "notes": ["The gradients are for atoms at rest. Vzz is the tensor's principal value of largest size. A site's number counts its element's sites in the structure's order.", "The remaining notes are on the crystal's structure and ground state.", "Without a U, r²SCAN can turn an insulating sulfide or selenide with moments into a metal, as r²SCAN did GaV₄S₈ in our tests, though most such metals had no gap in HSE06 either.", "r²SCAN can give a metal moments that are too large, or that the real one lacks, and can choose the wrong order."], "caution": "Some of these results are doubtful; see the notes after them.", "structure": {"cell": {"a": 8.701, "c": 10.538}, "sites": [["Fe", "9d", 0.5, 0, 0.5], ["Se", "6c", 0, 0, 0.1152], ["Se", "18f", 0.0179, 0.265, 0.3684]], "relaxed_in": "r²SCAN", "starting_structure": "a calculated one from the Alexandria database"}, "values": {"sites": {"Fe": {"Vzz_1e21_V_per_m2": 12.2, "asymmetry": 0.24}, "Se1": {"Vzz_1e21_V_per_m2": 39.5, "asymmetry": 0.09}, "Se2": {"Vzz_1e21_V_per_m2": 42.3, "asymmetry": 0.33}}}, "ground_state": {"method": "r²SCAN", "program": "dft", "energy_above_hull_meV_per_atom": 66, "magnetic_order": "ferrimagnetic", "kind_of_order_is_decided_in_this_method": false}, "notes_on_the_results": {"notes": ["By Löwdin's projections, Fe's d orbitals hold 6.50 electrons, and dxy + dx²−y² − (dxz + dyz)/2 − dz² is +0.58, with z along the axis of Vzz. These counts move charge from anions to cations, so they compare only between sites with like neighbours, and to about 0.03 electron. A positive imbalance makes Vzz more positive, but uneven p orbitals, which aren't counted, often outweigh it.", "At Se1 and Se2, a coarser mesh of k-points may change the gradient by up to a quarter, or by 0.04 × 10²¹ V/m² where it is small.", "The gradients are those of the magnetic state, whose order, uneven filling of the orbitals or slight distortion can give a site a gradient or an asymmetry that the structure's symmetry forbids. Where it makes a site's atoms differ, the largest is given. Vzz runs from +4.3 to +12.2 at Fe.", "The remaining notes are on the crystal's structure and ground state.", "The magnetic order is undecided, since the lowest states are too close to rank with confidence.", "In its magnetic order, a distortion strains the crystal by up to 0.3% and shifts atoms by up to 0.04 Å, which is averaged out in the structure that is given."]}, "run_times": {"this_property": ["r²SCAN single point with electric field gradients, 2 runs (11 atoms, spin-polarised): 2.5 min (384 k-points) and 6.2 min (864 k-points) on 16 vCPUs (AMD EPYC).", "r²SCAN single point (11 atoms, 384 k-points, spin-polarised): 3.0 min on 16 vCPUs (AMD EPYC).", "Together these used 3.1 vCPU-hours."]}}